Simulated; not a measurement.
{"formula": "AlTeS3", "space_group": "P2_1/c", "property": "band gap", "method": {"name": "HSE06, without phonons or spin–orbit coupling, but for the values that name the coupling", "program": "dft", "known_error": "In our tests on 27 semiconductors to which it gave under 1 eV, HSE06 missed the measured gap by 0.2 eV on average."}, "notes": ["HSE06's band edges were sought on its k-mesh, at points where the ground state's bands lie at or near their edges, and where its own levels pointed to a narrower gap. So a place that symmetry doesn't fix is usually taken from those bands, and is only rough.", "The change that spin–orbit coupling makes to the gap is from HSE06 made self-consistent with it.", "Coordinates of k are in the reciprocal axes of the conventional cell."], "values": {"band_gap_eV": 0.76, "gap_type": "indirect, but nearly direct", "valence_top_at": "near k = (0.35, 0.31, −0.35)", "conduction_bottom_at": "near k = (0.19, 0, −0.2)", "least_direct_gap_eV": 0.78, "least_direct_gap_at": "near k = (0.29, 0.1, −0.3)", "band_gap_with_spin_orbit_eV": 0.74, "least_direct_gap_with_spin_orbit_eV": 0.76}, "structure": {"cell": {"a": 6.879, "b": 11.787, "c": 6.838, "beta": 115.53}, "sites": [["Al", "4e", 0.0996, 0.2252, 0.4592], ["Te", "4e", 0.2455, 0.5145, 0.6794], ["S", "4e", 0.1209, 0.7399, 0.8814], ["S", "4e", 0.2486, 0.0487, 0.5126], ["S", "4e", 0.381, 0.1494, 0.0758]], "relaxed_in": "r²SCAN+rVV10", "starting_structure": "a calculated one from the Alexandria database"}, "ground_state": {"method": "r²SCAN+rVV10", "program": "dft", "energy_above_hull_meV_per_atom": 67, "band_gap_eV": 0.46, "band_gap_with_spin_orbit_eV": 0.44, "magnetic_order": "none"}, "notes_on_the_results": {"notes": ["At their nearest, the two edges' k-points lie 0.24 Å⁻¹ apart."]}, "run_times": {"this_property": ["HSE06 single point with band energies (20 atoms, 32 k-points, bands at 3 k-points): 25 s on 32 vCPUs (AMD EPYC).", "HSE06 single point with band energies (20 atoms, 10 k-points, bands at 3 k-points): 22 s on 16 vCPUs (AMD EPYC).", "HSE06+SOC single point with band energies (20 atoms, 10 k-points, bands at 3 k-points): 73 s on 32 vCPUs (AMD EPYC).", "Together these used 58 vCPU-minutes."]}}